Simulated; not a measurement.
{"formula": "Ni2VSn", "space_group": "Fm-3m", "property": "relaxed structure and ground state", "method": {"name": "RPBE", "program": "dft", "in_general": "The crystal is relaxed with density functional theory in a plane-wave PAW code, using RPBE, a GGA functional, with spin. DFT starts from a learned potential's guess (PET-MAD or PET-OMat) where that lies near the starting structure, and from the starting structure too where the guess goes far. A few collinear magnetic orders are tried wherever a moment survives, and the relaxation keeps the starting symmetry unless such an order lowers it. All this is at 0 K, for perfectly ordered crystals, without zero-point energy, spin–orbit coupling, a Hubbard U or long-range dispersion forces."}, "structure": {"cell": {"a": 6.117}, "sites": [["Ni", "8c", 0.25, 0.25, 0.25], ["V", "4a", 0, 0, 0], ["Sn", "4b", 0.5, 0.5, 0.5]], "relaxed_in": "RPBE", "starting_structure": "a measured one from the Crystallography Open Database", "before_relaxation": {"space_group": "Fm-3m", "cell": {"a": 6.035}, "sites": [["Ni", "8c", 0.25, 0.25, 0.25], ["V", "4a", 0, 0, 0], ["Sn", "4b", 0.5, 0.5, 0.5]]}}, "values": {"volume_Å3_per_atom": 14.31, "density_g_per_cm3": 8.33, "formation_energy_eV_per_atom": -0.1, "band_gap_eV": 0.0, "magnetic_order": "antiferromagnetic", "net_spin_moment_μB_per_formula_unit": 0.0, "largest_atomic_spin_moment_μB": 1.35}, "measured": ["Measured at an unlisted temperature: a = 6.035 Å (Dopovidi Akademii Nauk Ukrains'koi RSR, page 1606, 1963; COD 1522212). The relaxed volume is 4.1% larger."], "notes_on_the_results": {"notes": ["Relaxed Ni₂VSn: space group Fm-3m, 4 atoms in the primitive cell, 14.31 Å³ per atom, 8.33 g/cm³", "Neighbours: Ni has 4 V at 2.65 Å, 4 Sn at 2.65 Å and 6 Ni at 3.06 Å. V has 8 Ni at 2.65 Å and 6 Sn at 3.06 Å. Sn has 8 Ni at 2.65 Å and 6 V at 3.06 Å.", "Formation energy: −0.100 eV per atom, from ferromagnetic fcc Ni (space group Fm-3m), bcc V (space group Im-3m) and grey Sn (space group Fd-3m).", "Magnetism: antiferromagnetic, with no net moment. Spins are opposed in half of the V–V pairs at 4.33 Å and in all at 6.12 Å. The spins form alternating (111) layers, 3.5 Å apart. The moments within atomic spheres, whose radii are about 0.4 of each atom's shortest bond and so grow with it, are Ni ±0.07, V ±1.35 μB.", "This is the lowest state found from five collinear starts. On the structure relaxed from parallel spins, rougher runs with fewer k-points give the states these energies in meV per V, by the share of V–V pairs that are opposed: this order (half at 4.32 Å and all at 6.11 Å), −33; 2/3 at 4.32 Å and 1/3 at 6.11 Å, −24; 2/3 at 4.32 Å and none at 6.11 Å, −12.8; parallel, 0. With each relaxed and with the full k-points, this state lies 38 meV per V below parallel spins. The list leaves out the state without moments, which lies at +16.8.", "This order strains the crystal by up to 0.7% and shifts atoms by up to 0.05 Å, which is averaged out in the structure above.", "Band gap (RPBE): none, so it is a metal. The density of states at the Fermi level, averaged over about 0.1 eV, is 1.22 per eV per atom."]}, "run_times": {"this_calculation": ["RPBE single point, 8 runs: from 3 s (4 atoms, 8×8×8 k-mesh, light settings) to 13 s (16 atoms, 128 k-points, spin-polarised, light settings) on 4 vCPUs (Intel Xeon), summing to 53 s.", "RPBE relaxation, 2 runs (4 atoms, spin-polarised, 5 steps): 10 s (9×9×9 k-mesh) and 14 s (16×16×16 k-mesh) on 4 vCPUs (Intel Xeon).", "RPBE relaxation (8 atoms, 392 k-points, spin-polarised, 5 steps): 7 s on 16 vCPUs (AMD EPYC).", "RPBE single point with band energies (8 atoms, 864 k-points, bands at 229 k-points, spin-polarised): 15 s on 16 vCPUs (Intel Xeon).", "Together these used 11 vCPU-minutes."]}}